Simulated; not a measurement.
{"formula": "OsSi", "space_group": "Pm-3m", "property": "plasma frequency and Fermi velocity", "method": {"name": "r²SCAN", "program": "The DFT code and BoltzTraP2 26.3.1", "known_error": "In our tests on 28 metals, its plasma frequencies missed the measured ones by 13% in the median and were mostly too high, most of all in the magnets Fe and FeSn, at 1.7 and 2.6 times the measured."}, "notes": ["BoltzTraP2 interpolated the bands from 1632 irreducible k-points. The sums over the Fermi surface are at 300 K, without spin–orbit coupling. The plasma frequency is Drude's, unscreened. All electrons are taken to have one mean free path λ, which isn't calculated. Correlations that make electrons heavier are left out.", "The remaining notes are on the crystal's structure and ground state.", "A real form can lie above another if it is made at high pressure or temperature. DFT can also misrank two forms, as r²SCAN puts rutile above anatase, and hcp Co above bcc."], "caution": "The crystal's structure or ground state is in some doubt; see the notes after the results.", "values": {"plasma_frequency_eV": 6.18, "rms_fermi_velocity_1e5_m_per_s": 11.8, "resistivity_times_mean_free_path_1e-16_ohm_m2": 16.3}, "structure": {"cell": {"a": 2.936}, "sites": [["Os", "1a", 0, 0, 0], ["Si", "1b", 0.5, 0.5, 0.5]], "relaxed_in": "r²SCAN", "starting_structure": "a calculated one from the Materials Project"}, "ground_state": {"method": "r²SCAN", "program": "dft", "energy_above_hull_meV_per_atom": 27, "magnetic_order": "none"}, "notes_on_the_results": {"notes": ["On their own k-mesh, these sums have 0.13 states per eV and atom at the Fermi level.", "The remaining notes are on the crystal's structure and ground state.", "The crystal lies 27 meV per atom above another structure of this formula, a measured one (COD 1527671) in space group P2_13."]}, "run_times": {"this_property": ["r²SCAN single point with band energies, 7 runs (2 atoms, 13×13×13 k-mesh): from 3 s (bands at 320 k-points) to 14 s (bands at 650 k-points) on 4 vCPUs, summing to 45 s.", "BoltzTraP2, band interpolation and Boltzmann transport, 4 runs (2 atoms, 3 bands): from 6 s (110 irreducible k-points) to 32 s (1,632 irreducible k-points) on 4 vCPUs (Intel Xeon), summing to 55 s.", "Together these used 6.7 vCPU-minutes."]}}